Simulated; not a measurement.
{"formula": "LaFe4Sb12", "space_group": "Im-3", "property": "the elastic constants, and the bulk, shear and Young's moduli", "method": {"name": "small strains, starting from the crystal as relaxed in r²SCAN", "program": "our DFT code", "run_in": "r²SCAN", "as_run": ["Our DFT code strained the relaxed crystal, in r²SCAN."], "in_general": "The cell is strained slightly along each independent direction, its atoms are relaxed, and the elastic constants are read from the stresses, in the ground state's own method and magnetic order. The moduli are Hill's means for a dense polycrystal at 0 K. They say how a perfect crystal gives at first, and nothing of when it yields or breaks. Our DFT code, VASP or ABINIT gives the forces and stresses, and our own scripts fit the constants to them. Outside our DFT code they also relax the atoms, and they correct VASP's stress for its cutoff."}, "notes": ["Our DFT code strained the relaxed crystal, in r²SCAN."], "caution": "Some of these results are doubtful; see the notes after them.", "structure": {"cell": {"a": 9.173}, "sites": [["La", "2a", 0, 0, 0], ["Fe", "8c", 0.25, 0.25, 0.25], ["Sb", "24g", 0, 0.1614, 0.3364]], "relaxed_in": "r²SCAN", "starting_structure": "a calculated one from the Materials Project"}, "values": {"bulk_modulus_in_GPa": 72, "shear_modulus_in_GPa": 63, "Young's_modulus_in_GPa": 146}, "notes_on_the_results": {"notes": ["Elastic constants in GPa (atoms relaxed under strains of about 2%): C₁₁ = 182, C₁₂ = 17.5, C₄₄ = 52.3.", "A polycrystal, by Hill's mean: bulk modulus 72.4 GPa, shear modulus 62.8 GPa, Young's modulus 146 GPa, Poisson's ratio 0.16.", "The constants are rough, as the moments change abruptly under strain."], "on_the_method": {"caveats": ["The constants are rough, as the moments change abruptly under strain."]}}, "run_times": {"this_calculation": ["Our DFT code, r²SCAN relaxation in a fixed cell for the elastic constants, 2 runs (34 atoms, 7×7×7 k-mesh, spin-polarised): 15 min (5 steps) and 21 min (6 steps) on 32 vCPUs (AMD EPYC).", "Our DFT code, r²SCAN relaxation in a fixed cell for the elastic constants (34 atoms, 7×7×7 k-mesh, spin-polarised, 3 steps): 6.8 min on 16 vCPUs (Intel Xeon).", "Together these used 21 vCPU-hours."]}}